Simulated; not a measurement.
{"formula": "InSnTe2", "space_group": "R-3m", "property": "orbital make-up of the electronic states", "method": {"name": "r²SCAN+rVV10, with Löwdin's projections of the states", "program": "our DFT code", "known_error": "In our tests on 61 crystals, our DFT code and VASP agreed within 0.05 eV on a centre and 1 point on a share nine times in ten, but another choice of orbitals often changes a share by 10 to 60% of itself, and typically moves a centre by 0.1 eV, or by 0.3 for an early metal's d and 0.7 for a metal's p."}, "notes": ["Our DFT code projects the states on free atoms' orbitals, made orthogonal by Löwdin's method, and our own script averages over energy, so counts and shares are approximate.", "A shell's centre is the mean energy of the middle 80% of its filled states, over all its element's atoms, and its marks are the means around their 10% and 90% points. Its count includes its share of the bonds, so a formally empty shell has one too.", "Energies are from the Fermi level, and states are counted down to −17 eV. A shell may have gaps between its marks, so its centre is a mean and needn't be a level. Weight in a distant band can pull a mark far out, and the centre too.", "Densities of states are of both spins, and are converged to about 5%, except beside narrow peaks and in dips. Those at the Fermi level are averaged over about 0.1 eV, so beside a steep edge they take in its tail.", "The rest of the states lies in shells that aren't named, such as most elements' outer s, or in no orbital, as between the atoms.", "These states are calculated without spin–orbit coupling, which would split In 5p, Sn 5p and Te 5p."], "structure": {"cell": {"a": 4.411, "c": 21.816}, "sites": [["In", "3a", 0, 0, 0], ["Sn", "3b", 0, 0, 0.5], ["Te", "6c", 0, 0, 0.251]], "relaxed_in": "r²SCAN+rVV10", "starting_structure": "a calculated one from the Materials Project"}, "values": {"filled_shells": {"In 5s": {"electrons_per_atom": 1.5, "centre_eV": -4.6, "lower_mark_eV": -8.3, "upper_mark_eV": -0.4}, "In 5p": {"electrons_per_atom": 1.6, "centre_eV": null, "lower_mark_eV": null, "upper_mark_eV": -1.3}, "Sn 5s": {"electrons_per_atom": 1.8, "centre_eV": -6.35, "lower_mark_eV": -9.3, "upper_mark_eV": -1.1}, "Sn 5p": {"electrons_per_atom": 2.0, "centre_eV": null, "lower_mark_eV": null, "upper_mark_eV": -1.0}, "Te 5s": {"electrons_per_atom": 1.7, "centre_eV": -11.52, "lower_mark_eV": -12.4, "upper_mark_eV": -7.7}, "Te 5p": {"electrons_per_atom": 4.3, "centre_eV": -3.1, "lower_mark_eV": -6.3, "upper_mark_eV": -1.1}}, "states_at_the_fermi_level_per_eV_per_atom": 0.43, "mean_states_per_eV_per_atom_in_ranges_from_the_fermi_level": {"−1.5 to 0 eV": 0.36, "−0.3 to 0 eV": 0.45, "0 to 0.3 eV": 0.4, "0 to 1.5 eV": 0.21}, "shares_at_the_fermi_level_percent": {"Te 5p": 40, "In 5s": 26, "Sn 5p": 17, "In 5p": 7, "Sn 5s": 5, "Te 5s": 2, "the rest": 3}, "states_at_the_fermi_level_per_eV_per_atom_of_its_element": {"In 5s": 0.45, "In 5p": 0.12, "Sn 5s": 0.085, "Sn 5p": 0.3, "Te 5s": 0.02, "Te 5p": 0.34}}, "ground_state": {"method": "r²SCAN+rVV10", "program": "our DFT code", "energy_above_hull_meV_per_atom": 40, "magnetic_order": "none"}, "notes_on_the_results": {"notes": ["Part of In 5p lies far down, among the s bands, which pull its lower mark down to −11.9 eV, and can pull its centre too, which comes out at −4.88 eV, so neither is given as a value.", "Part of Sn 5p lies far down, among the s bands, which pull its lower mark down to −10.5 eV, and can pull its centre too, which comes out at −3.85 eV, so neither is given as a value.", "Within 1.5 eV of the Fermi level the density of states, per eV and atom and averaged over about 0.1 eV, is highest (0.49) at the lower end of that range. Within 1.5 eV of the Fermi level it is lowest (0.008) at +1.00 eV."]}, "run_times": {"this_property": ["Our DFT code, r²SCAN+rVV10 single point with density of states (4 atoms, 10×10×10 k-mesh, 18×18×18 k-mesh for the density of states): 17 s on 16 vCPUs (AMD EPYC)."]}}